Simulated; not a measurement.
{"formula": "PtCuGa", "space_group": "P3m1", "property": "orbital make-up of the electronic states", "method": {"name": "r²SCAN, with Löwdin's projections of the states", "program": "our DFT code", "known_error": "In our tests on 61 crystals, our DFT code and VASP agreed within 0.05 eV on a centre and 1 point on a share nine times in ten, but another choice of orbitals often changes a share by 10 to 60% of itself, and typically moves a centre by 0.1 eV, or by 0.3 for an early metal's d and 0.7 for a metal's p."}, "notes": ["Our DFT code projects the states on free atoms' orbitals, made orthogonal by Löwdin's method, and our own script averages over energy, so counts and shares are approximate.", "A shell's centre is the mean energy of the middle 80% of its filled states, over all its element's atoms, and its marks are the means around their 10% and 90% points. Its count includes its share of the bonds, so a formally empty shell has one too.", "Energies are from the Fermi level, and states are counted down to −12 eV, or −17 for Ga 4s and Ga 4p. A shell may have gaps between its marks, so its centre is a mean and needn't be a level. Weight in a distant band can pull a mark far out, and the centre too.", "Densities of states are of both spins, and are converged to about 5%, except beside narrow peaks and in dips. Those at the Fermi level are averaged over about 0.1 eV, so beside a steep edge they take in its tail.", "The rest of the states lies in shells that aren't named, such as most elements' outer s, or in no orbital, as between the atoms. Most metals' empty p shells aren't projected on, so their neighbours' counts and shares take in part of that weight.", "These states are calculated without spin–orbit coupling, which would split Pt 5d."], "structure": {"cell": {"a": 4.156, "c": 2.78}, "sites": [["Pt", "1a", 0, 0, 0], ["Cu", "1b", "1/3", "2/3", 0.4575], ["Ga", "1c", "2/3", "1/3", 0.6966]], "relaxed_in": "r²SCAN", "starting_structure": "a calculated one from the Alexandria database"}, "values": {"filled_shells": {"Pt 5d": {"electrons_per_atom": 9.0, "centre_eV": -3.85, "lower_mark_eV": -6.1, "upper_mark_eV": -1.8}, "Cu 3d": {"electrons_per_atom": 9.7, "centre_eV": -3.14, "lower_mark_eV": -4.7, "upper_mark_eV": -2.0}, "Ga 4s": {"electrons_per_atom": 1.2, "centre_eV": -7.5, "lower_mark_eV": -10.4, "upper_mark_eV": -1.6}, "Ga 4p": {"electrons_per_atom": 2.4, "centre_eV": -4.71, "lower_mark_eV": -8.5, "upper_mark_eV": -1.0}}, "states_at_the_fermi_level_per_eV_per_atom": 0.26, "mean_states_per_eV_per_atom_in_ranges_from_the_fermi_level": {"−1.5 to 0 eV": 0.31, "−0.3 to 0 eV": 0.27, "0 to 0.3 eV": 0.25, "0 to 1.5 eV": 0.26}, "shares_at_the_fermi_level_percent": {"Pt 5d": 34, "Ga 4p": 33, "Cu 3d": 10, "Ga 4s": 9, "the rest": 14}, "states_at_the_fermi_level_per_eV_per_atom_of_its_element": {"Pt 5d": 0.26, "Cu 3d": 0.077, "Ga 4s": 0.07, "Ga 4p": 0.25}}, "ground_state": {"method": "r²SCAN", "program": "our DFT code", "energy_above_hull_meV_per_atom": 102, "magnetic_order": "none"}, "notes_on_the_results": {"notes": ["Within 1.5 eV of the Fermi level the density of states, per eV and atom and averaged over about 0.1 eV, is highest (0.43) at the lower end of that range. Within 1.5 eV of the Fermi level it is lowest (0.22) at +1.05 eV."]}, "run_times": {"this_property": ["Our DFT code, r²SCAN single point with density of states (3 atoms, 1,300 k-points, 7,776-point k-mesh for the density of states): 56 s on 4 vCPUs (Intel Xeon)."]}}